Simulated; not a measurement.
{"formula": "K7(P6O18)(NO3)·H2O", "space_group": "P1", "property": "elastic stiffness", "method": {"name": "r²SCAN, from the stresses under strains of about 1% with the atoms relaxed, at 0 K", "program": "dft", "known_error": "In our tests of r²SCAN on semiconductors and insulators without moments, the bulk modulus was typically 6% from the measured one (167 crystals), and the shear modulus 4%, mostly too high (57)."}, "notes": ["The constants are the independent ones, in Voigt's notation, with x along a and y in the plane of a and b.", "The first three moduli are a polycrystal's, as Hill's means of Reuss's and Voigt's bounds, and they give the sound speeds and the Debye temperature. The hydrostatic bulk modulus is a single crystal's, in the limit of zero pressure. The minimum conductivity is Cahill's estimate of what vibrations alone would carry in the same solid fully disordered, at high temperature, and isn't the crystal's.", "An elastically stable crystal can still have unstable vibrations.", "The remaining notes are on the crystal's structure and ground state.", "The gap in r²SCAN is typically 20 to 30% too narrow, by our tests."], "structure": {"cell": {"a": 6.528, "b": 9.693, "c": 9.736, "alpha": 75.78, "beta": 73.18, "gamma": 73.64}, "sites": [["K", "1a", 0, 0, 0], ["K", "1a", 0.0392, 0.605, 0.3833], ["K", "1a", 0.5325, 0.2915, 0.2764], ["K", "1a", 0.5677, 0.9016, 0.6722], ["K", "1a", 0.6001, 0.7415, 0.1142], ["K", "1a", 0.7806, 0.4559, 0.8372], ["K", "1a", 0.9422, 0.1798, 0.5723], ["P", "1a", 0.1019, 0.3104, 0.1317], ["P", "1a", 0.1059, 0.754, 0.744], ["P", "1a", 0.2102, 0.5918, 0.0165], ["P", "1a", 0.349, 0.3139, 0.651], ["P", "1a", 0.4636, 0.1523, 0.9228], ["P", "1a", 0.4681, 0.5939, 0.5358], ["N", "1a", 0.1107, 0.9456, 0.3624], ["H", "1a", 0.5111, 0.9724, 0.2898], ["H", "1a", 0.7475, 0.9447, 0.3117], ["O", "1a", 0.0385, 0.7038, 0.0924], ["O", "1a", 0.0936, 0.3362, 0.2779], ["O", "1a", 0.0982, 0.4627, 0.0163], ["O", "1a", 0.1258, 0.9073, 0.723], ["O", "1a", 0.134, 0.3806, 0.6115], ["O", "1a", 0.1745, 0.8724, 0.2633], ["O", "1a", 0.2235, 0.6891, 0.5945], ["O", "1a", 0.2382, 1.0031, 0.3915], ["O", "1a", 0.2734, 0.6533, 0.8442], ["O", "1a", 0.2939, 0.2504, 0.8229], ["O", "1a", 0.3473, 0.2165, 0.0721], ["O", "1a", 0.4222, 0.5304, 0.0616], ["O", "1a", 0.4473, 0.998, 0.9448], ["O", "1a", 0.4712, 0.439, 0.648], ["O", "1a", 0.4774, 0.5711, 0.3882], ["O", "1a", 0.5105, 0.2001, 0.5711], ["O", "1a", 0.6358, 0.6553, 0.5612], ["O", "1a", 0.6656, 0.9614, 0.2379], ["O", "1a", 0.6817, 0.1904, 0.8639], ["O", "1a", 0.8861, 0.7182, 0.8002], ["O", "1a", 0.9134, 0.9631, 0.435], ["O", "1a", 0.9356, 0.2458, 0.1094]], "relaxed_in": "r²SCAN", "starting_structure": "a measured one from the Crystallography Open Database"}, "values": {"bulk_modulus_GPa": 28.3, "shear_modulus_GPa": 14.4, "young_modulus_GPa": 37.0, "poisson_ratio": 0.28, "elastically_stable": true, "elastic_constants_GPa": {"C11": 47.0, "C12": 20.5, "C13": 20.5, "C22": 46.7, "C23": 14.2, "C33": 52.6, "C44": 14.8, "C55": 14.4, "C66": 14.8, "C14": 4.6, "C15": -4.9, "C16": 0.6, "C24": 1.1, "C25": -0.7, "C26": 1.9, "C34": -0.1, "C35": 0.3, "C36": -2.0, "C45": -1.2, "C46": 0.4, "C56": 1.6}, "density_g_per_cm3": 2.47, "hydrostatic_bulk_modulus_GPa": 28.0, "bulk_modulus_bounds_GPa": [28.0, 28.5], "shear_modulus_bounds_GPa": [14.0, 14.9], "universal_anisotropy_index": 0.34, "bulk_over_shear_modulus": 1.96, "young_moduli_along_x_y_z_GPa": [31.1, 36.8, 41.8], "linear_compressibilities_along_x_y_z_per_TPa": [11.6, 13.2, 10.8], "longitudinal_sound_speed_km_per_s": 4.39, "transverse_sound_speed_km_per_s": 2.42, "mean_sound_speed_km_per_s": 2.69, "debye_temperature_K": 328, "minimum_lattice_thermal_conductivity_W_per_m_K": 0.86}, "ground_state": {"method": "r²SCAN", "program": "dft", "energy_above_hull_meV_per_atom": 12, "magnetic_order": "none"}, "run_times": {"this_property": ["r²SCAN relaxation in a fixed cell for the elastic constants, 13 runs (38 atoms, 45 k-points): from 61 s (5 steps) to 2.1 min (9 steps) on 16 vCPUs (AMD EPYC), summing to 21 min."]}}